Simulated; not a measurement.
{"fragment": "Al(dmap)(CH3)2", "formula": "AlC7H18NO", "abbreviations": {"dmap": "1-dimethylamino-2-propoxide, C5H12NO"}, "face": "Ni₂Al₃(10-11)", "about": "Part of a network of reactions for the thermal atomic layer deposition of Ni2Al3 on itself. The slab was cut from the crystal at rev-vdW-DF2's lattice (a = 4.023, c = 4.895 Å), and is 8.5 Å thick, with its lowest 56% of atoms held and Al outermost. In rev-vdW-DF2 it had the lowest surface energy of 27 endings of 9 low-index faces that aren't polar, each in its smallest cell, at chemical potentials midway between those of the film's equilibria with its two neighbouring solids. In rev-vdW-DF2's tests of this slab with Cl, CO and an adatom, a finer k-mesh than the energies' moved an energy of adsorption by up to 0.01 eV (0.9%), a wider cell (where the site was the same) by 0.01 eV (0.9%), and more held layers by 0.04 eV (2.9%), where the percentages are of those energies' mean size.", "method": "Plane-wave PAW DFT. rev-vdW-DF2 made the structures and vibrations, from starts that learned potentials proposed, and r²SCAN+rVV10, optB88-vdW and RPBE are single points on those structures. optB88-vdW is close kin to rev-vdW-DF2, so their agreement shows little, and RPBE has no dispersion, so it binds large fragments too weakly. A star marks what is adsorbed. Each fragment is alone in its cell on a clean face, where a film that grows is crowded and rough. Energies are electronic, with no zero-point energy unless they say so. The slab is Al96Ni48, with its lowest 80 atoms held, in a cell of 1.93 nm² by 27.5 Å, with a dipole correction. Its k-mesh is 2×2 shifted for structures and 3×3 for energies, which are extrapolated from a Gaussian smearing of 0.2 eV. Each energy had a search for lower electronic states. rev-vdW-DF2's also tested for a magnet, and the other methods have spin only where it found one. Free molecules and solids were relaxed in rev-vdW-DF2 too, in cells and meshes of their own, and each method has one cutoff for them and the slab. Atoms count as bonded within 1.22 times the sum of their covalent radii plus 0.1 Å, and hollows of different stacking aren't told apart. Wavenumbers are with the slab held still, so by the reduced mass the stretch of a bond to one of its atoms is too low, by up to about half where that atom is much the lighter.", "search": "The learned potential PET-MAD relaxed 112 starts, which were made by docking it at random sites. It then tried 96 changes to the lowest. Another learned potential relaxed 144 more starts. DFT relaxed 5 of the proposed structures. Its state came from none of those searches' starts, but from a second search or a saddle's descent.", "known_errors": ["Against 9 binding energies of H, O and small molecules on Ru, Rh and Ir, derived from measurements, the mean absolute error was 0.33 eV (29% of the mean size) in rev-vdW-DF2, 0.49 (43%) in r²SCAN+rVV10, 0.33 (29%) in optB88-vdW and 0.29 (25%) in RPBE. In rev-vdW-DF2, all of them were too strong. RPBE's error is mostly that of NH₃ and two alkanes, which it binds too weakly or not at all. In rev-vdW-DF2, 7 differences between them of over 0.2 eV (0.61 on average) were 25% off, and 100% had the right sign. So rev-vdW-DF2 missed our pass mark (0.2 eV and 25%, with differences under 50% off and 85% right in sign). Trends between faces are barely tested. No measured case had a halogen, a precursor or a large ligand, or was on Mo or a compound.", "In all 26 whole reactions that were checked against tabulated enthalpies (of metal halides, carbonyls and RuO₄), all four methods put the way from the gaseous precursor to the film too far uphill, by a mean 1.6 to 1.9 eV a molecule (47% to 57% of the mean size). Their spread doesn't show this error, and how it's shared among the steps is unknown.", "A random 75 early fragments were searched again, about three times as hard and from another seed. In rev-vdW-DF2 that found a state over 0.1 eV lower (3% of a mean formation energy) in 6 of them, by at most 0.8 eV. The larger ones among them had had about 50 to 65 starts on PET-MAD, where later ones have 112."], "first_starts_that_became_something_else_on_PET-MAD": {"Al(dmap)(CH3)* + CH3*": 26}, "adsorption_energy_eV": {"reaction": "Al(dmap)(CH3)2(g) → Al(dmap)(CH3)2*", "rev-vdW-DF2": -1.83, "r²SCAN+rVV10": -1.95, "optB88-vdW": -1.92, "RPBE": -0.31, "range": "1.64 eV, 109% of their mean size (0.12 eV without RPBE)", "signs": "agree"}, "formation_energy_eV": {"reaction": "Al(solid) + 7 CH4(g) + H2O(g) + NH3(g) → Al(dmap)(CH3)2* + 7.5 H2(g)", "rev-vdW-DF2": 2.38, "r²SCAN+rVV10": 2.83, "optB88-vdW": 1.98, "RPBE": 5.5, "range": "3.52 eV, 111% of their mean size (0.85 eV without RPBE)", "signs": "agree"}, "desorption": {"about": "Whole, by detailed balance with an ideal gas, assuming that every collision sticks with no barrier, on 15 sites a nm². It may react sooner. The adsorbate's atoms vibrate harmonically on a rigid slab, with imaginary modes and those under 50 cm⁻¹ raised to that, which understates the entropy of what is loosely bound.", "°C": [200, 300, 400], "rev-vdW-DF2_zero_point_change_on_adsorbing_eV": 0.02, "free_energy_of_adsorption_at_10_Pa_eV": {"rev-vdW-DF2": [-0.35, -0.05, 0.25], "r²SCAN+rVV10": [-0.47, -0.17, 0.13], "optB88-vdW": [-0.44, -0.14, 0.16]}, "log10_rate_constant_per_s": {"rev-vdW-DF2": [0.1, 3.4, 5.6], "r²SCAN+rVV10": [-1.2, 2.3, 4.7], "optB88-vdW": [-0.9, 2.5, 4.9], "range": [1.3, 1.1, 0.9]}, "unbound_at_this_structure_or_too_weakly_bound_for_a_rate_in": ["RPBE"]}, "in_rev-vdW-DF2": {"bonded": "Al to 3 Al; O to 1 Al; N to 1 Al", "bonds_to_the_slab_Å": {"Al1–Al(s)": [2.79, 3.09, 3.1], "O16–Al(s)": [1.88], "N20–Al(s)": [2.23]}, "own_bonds_Å": {"Al1–C2": 1.99, "Al1–C6": 2.0, "C10–C14": 1.53, "Al1–O16": 1.94, "C14–O16": 1.45, "C14–C17": 1.53, "C17–N20": 1.5, "N20–C21": 1.48, "N20–C25": 1.49}, "bader_charge_e": -0.68, "bader_charges_e": {"Al1": 1.92, "C2": -0.69, "C6": -0.69, "C10": 0.01, "C14": 0.48, "O16": -1.45, "C17": 0.26, "N20": -1.09, "C21": 0.27, "C25": 0.27}, "work_function_eV": {"clean": 3.88, "with_it": 3.37}, "largest_move_of_a_slab_atom_Å": 0.27, "wavenumbers_cm-1": "53 72 73 87 101 116 124 150 159 160 177 185 197 210 216 221 226 269 294 321 343 358 414 443 482 500 538 557 571 590 631 652 694 799 837 889 913 974 1003 1031 1071 1080 1116 1155 1164 1166 1170 1216 1280 1299 1353 1359 1369 1379 1389 1395 1398 1404 1410 1419 1424 1431 1434 1442 1446 1451 2891 2897 2898 2905 2909 2914 2927 2937 2964 2969 2978 2982 2983 2985 2995 3025 3054 3063", "poses_and_their_eV_above_it_on_the_structures_mesh": [["Al to 3 Al; O to 1 Al; N to 1 Al", 0.0], ["Al to 1 Al; O to 1 Al", 0.25], ["O to 1 Al", 0.26], ["O to 1 Al", 0.29]], "structure_Å": "Al1 0.00 0.00 2.37; C2 -0.53 -1.63 3.38; H3 0.34 -2.30 3.44; H4 -1.35 -2.22 2.94; H5 -0.81 -1.38 4.42; C6 1.22 1.17 3.43; H7 0.76 1.49 4.39; H8 1.60 2.08 2.93; H9 2.10 0.56 3.68; C10 -3.41 0.39 3.55; H11 -4.14 0.26 2.73; H12 -3.96 0.68 4.45; H13 -2.92 -0.57 3.73; C14 -2.38 1.45 3.17; H15 -1.65 1.57 4.00; O16 -1.60 1.04 2.02; C17 -3.12 2.78 2.98; H18 -3.50 3.05 3.98; H19 -4.00 2.63 2.33; N20 -2.37 3.96 2.43; C21 -0.96 3.99 2.90; H22 -0.92 3.98 4.01; H23 -0.50 4.92 2.54; H24 -0.41 3.13 2.51; C25 -3.04 5.17 2.98; H26 -4.10 5.17 2.68; H27 -2.96 5.17 4.08; H28 -2.56 6.07 2.58; Al(s) 0.85 1.64 -0.11; Al(s) -1.86 1.12 0.17; Al(s) 1.31 -0.98 0.11; Al(s) -2.52 4.04 0.21"}, "run_times": ["a search for a fragment's poses with the learned potential PET-MAD (172 atoms): 2,436 s on 16 vCPUs (Intel Xeon).", "relaxations with a learned potential, and not DFT (172 atoms): 52 s on one shared H100.", "rev-vdW-DF2 relaxation of a slab, 6 runs (144 to 172 atoms): 128 to 1,308 s each on 16 vCPUs (AMD EPYC 9755, Intel Xeon).", "rev-vdW-DF2 single point on a slab, with a search for lower electronic states, 2 runs (144 atoms): 99 to 707 s each on 16 vCPUs (AMD EPYC, Intel Xeon).", "r²SCAN+rVV10 single point on a slab, with a search for lower electronic states, 2 runs (144 to 172 atoms): 380 to 796 s each on 16 vCPUs (AMD EPYC 9755, Intel Xeon).", "optB88-vdW single point on a slab, with a search for lower electronic states, 2 runs (144 to 172 atoms): 102 to 340 s each on 16 vCPUs (AMD EPYC, AMD EPYC 9755).", "RPBE single point on a slab, with a search for lower electronic states, 2 runs (144 to 172 atoms): 76 to 271 s each on 16 vCPUs (AMD EPYC, AMD EPYC 9755).", "a run of the DFT code that needed more memory (172 atoms): 601 s on 16 vCPUs (AMD EPYC 9755).", "rev-vdW-DF2 single point on a slab, with a search for lower electronic states (172 atoms): 1,308 s on 32 vCPUs (AMD EPYC 9755).", "rev-vdW-DF2 force constants of an adsorbate by finite differences in the DFT code, 5 runs (172 atoms): 2,448 to 3,189 s each on 16 vCPUs (AMD EPYC 9755)."]}